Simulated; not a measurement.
{"formula": "GeP", "space_group": "R3m", "property": "orbital make-up of the electronic states", "method": {"name": "r²SCAN+rVV10, with Löwdin's projections of the states", "program": "our DFT code", "known_error": "In our tests on 61 crystals, our DFT code and VASP agreed within 0.05 eV on a centre and 1 point on a share nine times in ten, but another choice of orbitals often changes a share by 10 to 60% of itself, and typically moves a centre by 0.1 eV, or by 0.3 for an early metal's d and 0.7 for a metal's p."}, "notes": ["Our DFT code projects the states on free atoms' orbitals, made orthogonal by Löwdin's method, and our own script averages over energy, so counts and shares are approximate.", "A shell's centre is the mean energy of the middle 80% of its filled states, over all its element's atoms, and its marks are the means around their 10% and 90% points. Its count includes its share of the bonds, so a formally empty shell has one too.", "Energies are from the Fermi level, and states are counted down to −17 eV. A shell may have gaps between its marks, so its centre is a mean and needn't be a level. Weight in a distant band can pull a mark far out, and the centre too.", "Densities of states are of both spins, and are converged to about 5%, except beside narrow peaks and in dips. Those at the Fermi level are averaged over about 0.1 eV, so beside a steep edge they take in its tail.", "The rest of the states lies in shells that aren't named, such as most elements' outer s, or in no orbital, as between the atoms."], "caution": "The crystal's structure or ground state is in some doubt; see the notes after the results.", "values": {"filled_shells": {"Ge 4s": {"electrons_per_atom": 1.3, "centre_eV": -10.33, "lower_mark_eV": -14.0, "upper_mark_eV": -5.5}, "Ge 4p": {"electrons_per_atom": 2.5, "centre_eV": null, "lower_mark_eV": null, "upper_mark_eV": -2.4}, "P 3p": {"electrons_per_atom": 3.5, "centre_eV": -4.03, "lower_mark_eV": -8.7, "upper_mark_eV": -2.0}}, "states_at_the_fermi_level_per_eV_per_atom": 0.012, "mean_states_per_eV_per_atom_in_ranges_from_the_fermi_level": {"−1.5 to 0 eV": 0.068, "−0.3 to 0 eV": 0.018, "0 to 0.3 eV": 0.025, "0 to 1.5 eV": 0.34}, "shares_at_the_fermi_level_percent": {"P 3p": 60, "Ge 4s": 15, "Ge 4p": 15, "the rest": 11}, "states_at_the_fermi_level_per_eV_per_atom_of_its_element": {"Ge 4s": 0.004, "Ge 4p": 0.003, "P 3p": 0.014}}, "structure": {"cell": {"a": 3.618, "c": 23.206}, "sites": [["Ge", "3a", 0, 0, 0], ["Ge", "3a", 0, 0, 0.1061], ["P", "3a", 0, 0, 0.2881], ["P", "3a", 0, 0, 0.4847]], "relaxed_in": "r²SCAN+rVV10", "starting_structure": "a calculated one from the Alexandria database"}, "ground_state": {"method": "r²SCAN+rVV10", "program": "our DFT code", "energy_above_hull_meV_per_atom": 8, "magnetic_order": "none"}, "notes_on_the_results": {"notes": ["Part of Ge 4p lies far down, among the s bands, which pull its lower mark down to −12.0 eV, and can pull its centre too, which comes out at −5.53 eV, so neither is given as a value.", "Within 1.5 eV of the Fermi level the density of states, per eV and atom and averaged over about 0.1 eV, is highest (0.72) at the upper end of that range. Within 1.5 eV of the Fermi level it is lowest (0.010) at −0.05 eV.", "The remaining notes are on the crystal's structure and ground state.", "The crystal lies 8 meV per atom above another structure of this formula, a measured one (COD 1562070) in space group C2/m.", "The ground state's bands, in r²SCAN+rVV10, touch or overlap only slightly, and that functional can close a real gap."]}, "run_times": {"this_property": ["Our DFT code, r²SCAN+rVV10 single point with density of states (4 atoms, 10×10×10 k-mesh, 21×21×21 k-mesh for the density of states): 18 s on 16 vCPUs (AMD EPYC)."]}}